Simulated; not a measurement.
{"formula": "AgAuO2", "space_group": "P2_1/c", "property": "point defect", "of": {"defect": "Ag vacancy"}, "method": {"name": "r²SCAN supercell at one k-point, searched from several starting structures in PBEsol, corrected for its size, and set against HSE06's band edges", "program": "VASP 6.6.1, with our DFT code for the band edges and the permittivity, and pydefect 0.10.1 for the correction"}, "notes": ["Charges from +1 to −1 were calculated, in a supercell of 64 atoms whose images lie 10.3 Å apart. There, at one mean-value k-point, away from Γ, VASP relaxed nine defect structures with PBEsol, and then, with r²SCAN, the best at each charge that the defect held. A relaxation stops, often at its first step in the second functional, once it is predicted to gain under 4 meV more in the first or 8 meV in the second, and that gain is counted. One that runs out of steps may have up to 50 meV left. The size correction (after Kumagai and Oba) uses a static permittivity of 8.6 to 17.8 by axis.", "The remaining notes are on the crystal's structure and ground state.", "r²SCAN puts Cu's and Ag's filled d levels too high, so such a compound's gap is typically 0.8 to 1.5 eV too narrow, and can close."], "caution": "Some of these results are doubtful; see the notes after them.", "structure": {"cell": {"a": 5.663, "b": 3.852, "c": 5.478, "beta": 104.6}, "sites": [["Ag", "2a", 0, 0, 0], ["Au", "2d", 0.5, 0, 0.5], ["O", "4e", 0.3021, 0.2062, 0.7202]], "relaxed_in": "r²SCAN", "starting_structure": "a calculated one from the Materials Project"}, "values": {"host_band_gap_eV": 1.81, "stable_charges": [0, -1], "transition_levels": [{"charges": "0/-1", "above_valence_band_eV": 0.12, "below_conduction_band_eV": 1.69, "kind": "shallow acceptor"}], "formation_energy_with_fermi_level_at_valence_band_top_eV": {"0": 1.76, "-1": 1.88}, "formation_energy_with_fermi_level_in_mid_gap_eV": 0.97, "growth_for_these_energies": {"chemical_potentials_from_elements_at_0_K_eV": {"Ag": -0.12}, "in_equilibrium_with": ["solid AgAu (structure by analogy)", "solid Ag₂Au₃ from OQMD"]}, "opposite_growth": {"chemical_potentials_from_elements_at_0_K_eV": {"Ag": -0.04}, "in_equilibrium_with": ["solid AgAu (structure by analogy)", "solid Ag₄Au₃ from Alexandria"], "adds_to_formation_energy_eV": 0.07}}, "ground_state": {"method": "r²SCAN", "program": "our DFT code", "energy_above_hull_meV_per_atom": 0, "magnetic_order": "none"}, "notes_on_the_results": {"notes": ["Aligned by the mean electrostatic potential, HSE06's valence-band top lies 0.76 eV below r²SCAN's, and its conduction-band bottom 0.30 eV above r²SCAN's, whose gap is 0.76 eV with the supercell's settings. These values leave out spin–orbit coupling, which widens the ground state's gap by 0.03 eV. Unless it is said below, a deep level stays put while those edges move, so its depth changes by that edge's shift.", "The level (0/−1) is shallow: no deeper state of its hole was found by a search that began in PBEsol, and a hydrogen-like model with a calculated band mass of 1.1 free-electron masses binds it by roughly 0.12 eV.", "At a charge of −1, its 2 nearest O (at first 2.15 Å away) move about 0.05 Å outwards.", "By these energies the crystal can't form from O₂ at 1000 K and 1 bar (−1.10 eV for O), so the growth that needs the least of that gas is taken, whether or not it is the best.", "With the Fermi level at the valence-band top, the formation energy is 4.54 eV at a charge of +1. By these runs that charge is never stable, and in a larger cell the defect may not keep it.", "The remaining notes are on the crystal's structure and ground state.", "Only estimates put some other structures of this formula higher, so one may still be lower. They rest partly on a stored DFT result in VASP's r²SCAN, shifted by a fit to the scale of our DFT code's r²SCAN, and partly on a structure that a learned potential relaxed, and DFT didn't."], "on_the_method": {"known_error": "This sort of defect wasn't checked systematically, but donors' levels deeper than 0.1 eV were 0.4 eV from measured ones on average, and anion vacancies' 0.6 eV; formation energies were 0.5 eV off for Schottky and Frenkel pairs, nearly all in halides, and a like calculation of neutral oxygen vacancies was 0.8 eV off."}}, "run_times": {"this_property": ["Our DFT code, r²SCAN single point (8 atoms, 90 k-points): 6 s on 4 vCPUs (AMD EPYC).", "Our DFT code, HSE06 single point with band energies (8 atoms, 147 k-points, bands at 3 k-points): 68 s on 16 vCPUs (AMD EPYC).", "Our DFT code, r²SCAN single point with band energies (8 atoms, 160 k-points, bands at 4 k-points): 8 s on 4 vCPUs (AMD EPYC).", "Our DFT code, r²SCAN DFPT Γ-point phonons, permittivity and Born charges with their ground state (8 atoms, 210 k-points, further k-points of its own for the field's response): 49 s on 16 vCPUs (AMD EPYC).", "pydefect, finite-size charge corrections, 9 runs: 2 to 3 s each on 4 vCPUs (AMD EPYC), summing to 24 s.", "Its runs, timed or not, include those on the perfect crystal, and any on an element, but not those behind its hull of competing phases."]}}